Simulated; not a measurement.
{"formula": "ZrNiCd", "space_group": "Cmcm", "property": "electric field gradients and quadrupole couplings", "method": {"name": "r²SCAN", "program": "our DFT code", "known_error": "In our tests on 74 crystals, 83 quadrupole couplings of various elements lay typically 10% from the measured ones, and within 25% four times in five, though small ones can be far off."}, "notes": ["The gradients are for atoms at rest. Vzz is the tensor's principal value of largest size. A coupling is the size of eQVzz/h, for the isotope's tabulated quadrupole moment Q (Stone, IAEA, INDC(NDS)-0833, 2021).", "The gradient at Ni is less sure than the known error says. In our repeats of gradients over 0.3 × 10²¹ V/m² that passed our other checks, our DFT code's and VASP's sizes differed by over a quarter at 17 of 48 sites of Ni and 12 of 44 of Ir, against 4% of all others."], "caution": "Some of these results are doubtful; see the notes after them.", "structure": {"cell": {"a": 3.268, "b": 16.439, "c": 3.997}, "sites": [["Zr", "4c", 0, 0.0852, 0.25], ["Ni", "4c", 0, 0.4548, 0.25], ["Cd", "4c", 0, 0.2944, 0.25]], "relaxed_in": "r²SCAN", "starting_structure": "a calculated one from the Open Quantum Materials Database"}, "values": {"sites": {"Zr": {"Vzz_1e21_V_per_m2": 3.13, "asymmetry": 0.12, "isotope": "91Zr", "quadrupole_coupling_size_MHz": 13.3, "highest_NQR_line_MHz": 3.98}, "Ni": {"Vzz_1e21_V_per_m2": 6.61, "asymmetry": 0.03, "Vzz_axis": "along a", "isotope": "61Ni", "quadrupole_coupling_size_MHz": 25.9, "highest_NQR_line_MHz": 13.0}, "Cd": {"Vzz_1e21_V_per_m2": -10.2, "asymmetry": 0.43}}}, "ground_state": {"method": "r²SCAN", "program": "our DFT code", "energy_above_hull_meV_per_atom": 0, "magnetic_order": "none"}, "notes_on_the_results": {"notes": ["By Löwdin's projections, Ni's d orbitals hold 8.82 electrons, and dxy + dx²−y² − (dxz + dyz)/2 − dz² is +0.01, with z along the axis of Vzz. These counts move charge from anions to cations, so they compare only between sites with like neighbours, and to about 0.03 electron. A positive imbalance makes Vzz more positive, but uneven p orbitals, which aren't counted, often outweigh it.", "At Zr and Cd, a coarser mesh of k-points may change the gradient by up to a quarter, or by 0.04 × 10²¹ V/m² where it is small."]}, "run_times": {"this_property": ["Our DFT code, r²SCAN single point with electric field gradients (6 atoms, 3,500 k-points): 11 s on 16 vCPUs (AMD EPYC).", "Our DFT code, r²SCAN single point with electric field gradients (6 atoms, 1,800 k-points): 39 s on 4 vCPUs (Intel Xeon).", "Our DFT code, r²SCAN single point (6 atoms, 810 k-points): 26 s on 4 vCPUs (Intel Xeon).", "Together these used 7.3 vCPU-minutes."]}}